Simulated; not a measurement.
{"formula": "Na2AgAs", "space_group": "Cmcm", "property": "band gap", "method": {"name": "HSE06, without phonons or spin–orbit coupling, but for the values that name the coupling", "program": "dft", "known_error": "In our tests on 80 compounds of Cu or Ag, HSE06 missed the measured gap by 0.35 eV on average, and was usually too narrow."}, "notes": ["Coordinates of k are in the reciprocal axes of the conventional cell.", "The remaining notes are on the crystal's structure and ground state.", "A measured crystal that otherwise matches it is reported with a distortion to a lower symmetry, which the calculated one lacks."], "values": {"band_gap_eV": 1.25, "gap_type": "direct", "valence_top_at": "zone-boundary point k = (1, 0, 0)", "conduction_bottom_at": "zone-boundary point k = (1, 0, 0)", "least_direct_gap_eV": 1.25, "band_gap_with_spin_orbit_eV": 1.23}, "structure": {"cell": {"a": 8.776, "b": 7.395, "c": 5.595}, "sites": [["Na", "8g", 0.1765, 0.355, 0.25], ["Ag", "4a", 0, 0, 0], ["As", "4c", 0, 0.7135, 0.25]], "relaxed_in": "r²SCAN", "starting_structure": "a measured one from the Crystallography Open Database"}, "ground_state": {"method": "r²SCAN", "program": "dft", "energy_above_hull_meV_per_atom": 0, "band_gap_eV": 1.03, "magnetic_order": "none"}, "notes_on_the_results": {"notes": ["The gap with spin–orbit coupling is HSE06's, less the 0.02 eV that the coupling takes from the gap in r²SCAN on this structure.", "The remaining notes are on the crystal's structure and ground state.", "The crystal's relaxation began in space group C222_1 with 8 atoms in the primitive cell, and ended within 0.03 Å of the higher symmetry of space group Cmcm."]}, "run_times": {"this_property": ["HSE06 single point with band energies (8 atoms, 105 k-points, bands at 8 k-points): 27 s on 16 vCPUs (AMD EPYC).", "r²SCAN+SOC single point with band energies (8 atoms, 48 k-points, with a search for the band edges over many further k-points): 11 s on 16 vCPUs (AMD EPYC).", "Together these used 10 vCPU-minutes.", "Of these, the runs added for a study of the band edges with spin–orbit coupling (methods run: r²SCAN+SOC) used 2.9 vCPU-minutes.", "A calculation may also rest on runs that weren't added for it."]}}